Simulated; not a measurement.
{"formula": "Fe3O4", "space_group": "Fd-3m", "property": "relaxed structure and ground state", "method": {"name": "rVV10", "program": "VASP 6.6.1", "in_general": "The crystal is relaxed with density functional theory in VASP, a plane-wave PAW code, using rVV10, a nonlocal van der Waals functional, with spin. DFT starts from a learned potential's guess (PET-MAD or PET-OMat) where that lies near the starting structure, and from the starting structure too where the guess goes far. A few collinear magnetic orders are tried wherever a moment survives, and the relaxation keeps the starting symmetry unless such an order lowers it. All this is at 0 K, for perfectly ordered crystals, without zero-point energy, spin–orbit coupling or a Hubbard U. VASP gives the energies, forces and stresses, and our own optimiser moves the atoms and the cell, with the stress corrected for the finite cutoff.", "caveats": ["This functional's exchange is a GGA's, which makes a magnetic insulator's gap far too narrow, or closes it. In our test rev-vdW-DF2 gave NiCl₂ 1.0 eV, where HSE06 gave 4.2.", "The ground state's runs didn't search the filling of the open d or f shell, so a state of lower energy, perhaps with a gap, may have been missed."]}, "notes": ["This functional's exchange is a GGA's, which makes a magnetic insulator's gap far too narrow, or closes it. In our test rev-vdW-DF2 gave NiCl₂ 1.0 eV, where HSE06 gave 4.2."], "values": {"volume_Å3_per_atom": 10.64, "density_g_per_cm3": 5.16, "formation_energy_eV_per_atom": -1.417, "band_gap_eV": 0.0, "magnetic_order": "ferrimagnetic", "net_spin_moment_μB_per_formula_unit": 4.0, "largest_atomic_spin_moment_μB": 3.37}, "structure": {"origin_choice": 2, "cell": {"a": 8.415}, "sites": [["Fe", "8a", 0.125, 0.125, 0.125], ["Fe", "16d", 0.5, 0.5, 0.5], ["O", "32e", 0.2545, 0.2545, 0.2545]], "relaxed_in": "rVV10", "starting_structure": "a measured one from the Crystallography Open Database", "before_relaxation": {"space_group": "Fd-3m", "origin_choice": 2, "cell": {"a": 8.395}, "sites": [["Fe", "8a", 0.125, 0.125, 0.125], ["Fe", "16d", 0.5, 0.5, 0.5], ["O", "32e", 0.2546, 0.2546, 0.2546]]}}, "measured": ["Measured at 293 K: a = 8.395 Å (Gatta et al., Physics and Chemistry of Minerals, 2007; COD 9010939). The relaxed volume is 0.7% larger. In the measured cell, the relaxed fractional coordinates put every atom within 0.01 Å of its measured place."], "notes_on_the_results": {"notes": ["Relaxed Fe₃O₄: space group Fd-3m, 14 atoms in the primitive cell, 10.64 Å³ per atom, 5.16 g/cm³", "Neighbours: Fe1 has 4 O at 1.89 Å [FeO₄ tetrahedron]. Fe2 has 6 O at 2.07 Å [FeO₆ octahedron]. O has 4 Fe (1 at 1.89 and 3 at 2.07 Å). The shortest Fe–Fe distance is 2.98 Å.", "Formation energy: −1.417 eV per atom, from ferromagnetic bcc Fe (space group Im-3m) and O₂ molecules.", "Magnetism: ferrimagnetic, with a net moment of 4.00 μB per formula unit (μ₀M = 0.626 T). Spins are parallel out to 2.98 Å, and opposed in all of the Fe1–Fe2 pairs at 3.49 Å and in none of the Fe1–Fe1 pairs at 3.64 Å. The moments within atomic spheres, whose radii are about 0.4 of each atom's shortest bond and so grow with it, are Fe1 −3.14, Fe2 3.37, O 0.08 μB.", "This is the lowest state found from 19 collinear starts. On the structure relaxed from parallel spins, rougher runs with fewer k-points give the states these energies in meV per Fe, by the share of pairs that are opposed: this order (none of Fe2–Fe2 at 3.01 Å, all of Fe1–Fe2 at 3.52 Å and none of Fe1–Fe1 at 3.68 Å), −425; half of Fe2–Fe2 at 3.01 Å, 3/4 of Fe1–Fe2 at 3.52 Å and none of Fe1–Fe1 at 3.68 Å, −320; half of Fe2–Fe2 at 3.01 Å, half of Fe1–Fe2 at 3.52 Å and all of Fe1–Fe1 at 3.68 Å, −237; parallel, 0. With each relaxed and with the full k-points, this state lies 443 meV per Fe below parallel spins. The list leaves out further states, from −237 up.", "Band gap (rVV10): none, so it is a metal. The density of states at the Fermi level, averaged over about 0.1 eV, is 0.47 per eV per atom. Its spin polarisation is 100%, in favour of the minority spin. It is a half-metal: the majority spin has a gap of 0.58 eV, with the Fermi level 0.18 eV above the gap's lower edge."]}, "run_times": {"this_calculation": ["VASP, rVV10 single point, 23 runs (14 atoms): from 42 s (5×5×5 k-mesh, light settings) to 3.5 min (7×7×7 k-mesh, spin-polarised) on 16 vCPUs, summing to 49 min.", "VASP, rVV10 single point, 2 runs (28 atoms, spin-polarised, light settings): 3.7 min (64 k-points) and 4.0 min (54 k-points) on 32 vCPUs.", "The learned potential PET-OMat, finite-difference Hessian to precondition DFT's relaxation, 2 runs (14 atoms): 8 to 11 s each on 4 vCPUs (AMD EPYC).", "VASP, rVV10 relaxation, 2 runs (14 atoms, 5×5×5 k-mesh, spin-polarised): 4.5 min (4 steps) and 8.7 min (5 steps) on 16 vCPUs (AMD EPYC).", "VASP, rVV10 single point with band energies (14 atoms, 7×7×7 k-mesh, bands at 49 k-points, spin-polarised): 5.9 min on 16 vCPUs (AMD EPYC).", "Together these used 22 vCPU-hours."]}}